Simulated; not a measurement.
{"formula": "Rb2NaAgCl5", "space_group": "Cmc2_1", "property": "magnetic ground state among collinear orders", "method": {"name": "r²SCAN+rVV10", "program": "dft", "known_error": "On insulators without a U in our tests, it told rightly whether a magnet has a net moment or is an antiferromagnet in 124 of 135, missed measured ordered moments by 0.4 μB on average, and gave an order to 9 of 22 that really have none. Its competing phases and elements may have used any of our builds. Put on one zero, their energies agreed within 0.13 meV per atom in nine of ten, but about one magnetic run in fifty ended in another state."}, "notes": ["The moments are spins alone, and a site's is that within a sphere whose radius is about 0.4 of its atom's shortest bond.", "A label such as Cl3 counts that element's sites, in the structure's order.", "Without a U, the gap in r²SCAN+rVV10 of a compound with moments on an open d shell can be several times too narrow."], "caution": "Some of these results are doubtful; see the notes after them.", "values": {"magnetic_order": "antiferromagnetic", "kind_of_order_is_decided_in_this_method": true, "net_moment_μB_per_formula_unit": 0.0, "site_moments_μB": {"Ag": [0.35, -0.35], "Cl3": [0.13, -0.13], "Cl4": [0.14, -0.14], "Cl5": [0.12, -0.12]}, "list_of_orders": [{"order": "the ground state's order (spins opposed in all of the Ag–Ag pairs at 4.24 Å, none at 6.78 Å and half at 8.96 Å)", "energy_meV_per_magnetic_atom": -3.5}, {"order": "spins opposed in all of the Ag–Ag pairs at 4.24 Å, half at 6.78 Å and half at 8.96 Å", "energy_meV_per_magnetic_atom": -2.5}, {"order": "spins opposed in none of the Ag–Ag pairs at 4.24 Å, all at 6.78 Å and all at 8.96 Å", "energy_meV_per_magnetic_atom": -1.8}, {"order": "spins opposed in all of the Ag–Ag pairs at 4.24 Å, all at 6.78 Å and half at 8.96 Å", "energy_meV_per_magnetic_atom": -1.6}, {"order": "parallel spins", "energy_meV_per_magnetic_atom": 0}]}, "structure": {"cell": {"a": 4.238, "b": 17.408, "c": 13.465}, "sites": [["Rb", "4a", 0, 0.1026, 0], ["Rb", "4a", 0, 0.1552, 0.3863], ["Na", "4a", 0, 0.2035, 0.6691], ["Ag", "4a", 0, 0.478, 0.245], ["Cl", "4a", 0, 0.0497, 0.6389], ["Cl", "4a", 0, 0.2775, 0.0445], ["Cl", "4a", 0, 0.3412, 0.3069], ["Cl", "4a", 0, 0.3834, 0.6953], ["Cl", "4a", 0, 0.4797, 0.9205]], "relaxed_in": "r²SCAN+rVV10", "starting_structure": "a calculated one from the Alexandria database"}, "ground_state": {"method": "r²SCAN+rVV10", "program": "dft", "energy_above_hull_meV_per_atom": 73}, "notes_on_the_results": {"notes": ["By their coarse meshes of k-points, the list's energies can be several meV off.", "Spins are opposed in all of the Ag–Ag pairs at 4.24 Å. The spins form alternating (110) layers, 4.1 Å apart.", "This is the lowest state found from ten collinear starts. The list's distances and energies, per Ag, are from rougher runs with fewer k-points, on the structure relaxed from parallel spins. With the full k-points, and relaxed only where that promised a gain, this state lies 3.5 meV per Ag below parallel spins. Relaxing this order promised next to no gain, so its structure is the one to which the parallel start relaxed. The list leaves out further states, from −1.5 up."]}}